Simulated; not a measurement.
{"formula": "HoAgSe2", "space_group": "P2_12_12_1", "property": "electronic permittivity and Born charges", "method": {"name": "HSE06 perturbation theory, with the ions held, on the structure from r²SCAN", "program": "our DFT code", "known_error": "In our tests of HSE06 on 19 crystals without moments, the electronic permittivity was typically 2% from the measured one, and at worst 35% too low, but no tested crystal had 4f in the core."}, "notes": ["The indices and the reflectance, at normal incidence, hold well below the gap and above the vibrations, and the polarisability is by Clausius and Mossotti's relation. A single permittivity is a mean over directions, and the single index and the reflectance follow from the mean electronic permittivity. The principal indices are listed lowest first, and the birefringence is their spread.", "Tensors have x along a and y in the plane of a and b, and a Born tensor is that of the atom at its site's listed position, with a row for each direction of the field. An element's sites are numbered in the structure's order.", "The structure's stability wasn't tested in HSE06.", "The remaining notes are on the crystal's structure and ground state.", "A real form can lie above another if it is made at high pressure or temperature. DFT can also misrank two forms, as r²SCAN puts rutile above anatase, and hcp Co above bcc.", "Ho is calculated as trivalent, with its 4f electrons held in the core, so their moment and levels are left out. Its PAW file is pslibrary's, regenerated with an added f projector that was set by agreement with VASP.", "r²SCAN puts Cu's and Ag's filled d levels too high, so such a compound's gap is typically 0.6 to 1.1 eV too narrow, and can close."], "caution": "Some of these results are doubtful; see the notes after them.", "structure": {"cell": {"a": 4.21, "b": 6.806, "c": 13.708}, "sites": [["Ag", "4a", 0.0084, 0.2068, 0.1254], ["Ho", "4a", 0.2267, 0.7071, 0.1279], ["Se", "4a", 0.2272, 0.5879, 0.774], ["Se", "4a", 0.2324, 0.9886, 0.9735]], "relaxed_in": "r²SCAN", "starting_structure": "a calculated one from the Materials Project"}, "values": {"electronic_permittivity": 7.25, "refractive_index": 2.69, "principal_refractive_indices": [2.617, 2.725, 2.732], "birefringence": 0.114, "reflectance_below_the_gap": 0.21, "electronic_polarisability_Å3_per_formula_unit": 15.8, "electronic_permittivity_tensor": [[6.85, 0, 0], [0, 7.42, 0], [0, 0, 7.46]], "born_charges_e": [{"site": "Ag", "mean": 1.19, "tensor": [[0.89, -0.07, 0.02], [-0.06, 1.31, -0.04], [0.07, 0.08, 1.36]]}, {"site": "Ho", "mean": 4.08, "tensor": [[4.36, 0.29, -0.08], [-0.04, 3.75, -0.26], [0.12, -0.29, 4.13]]}, {"site": "Se1", "mean": -2.65, "tensor": [[-2.61, 0.11, 0.06], [0.13, -2.66, -0.97], [0.14, -0.96, -2.66]]}, {"site": "Se2", "mean": -2.62, "tensor": [[-2.64, 0, 0.3], [-0.02, -2.39, 0.09], [0.23, 0.13, -2.83]]}]}, "ground_state": {"method": "r²SCAN", "program": "our DFT code", "energy_above_hull_meV_per_atom": 8, "magnetic_order_without_4f_moments": "none"}, "notes_on_the_results": {"notes": ["The field's k-mesh was a little too coarse. So HSE06's response is corrected by two thirds of the change that r²SCAN shows from that mesh to a converged one, since HSE06's electronic permittivity changed by about that share in our tests. Uncorrected, the mean electronic permittivity is 7.16.", "The remaining notes are on the crystal's structure and ground state.", "The crystal lies 8 meV per atom above another structure of this formula, one built by analogy with a form of HoAgTe₂, in space group P-42_1m."]}, "run_times": {"this_property": ["Our DFT code, HSE06 single point (16 atoms, 12 k-points): 2.2 min on 16 vCPUs (Intel Xeon).", "Our DFT code, HSE06 DFPT permittivity and Born charges with their ground state (16 atoms, 12 k-points): 9.5 min on 16 vCPUs (AMD EPYC).", "Our DFT code, HSE06 DFPT permittivity and Born charges with their ground state (16 atoms, 40 k-points): 54 min on 32 vCPUs (Intel Xeon).", "Our DFT code, r²SCAN DFPT permittivity and Born charges with their ground state, 3 runs (16 atoms): from 1.7 min (12 k-points) to 9.5 min (48 k-points, 960-point k-mesh for the field's response in a reduced basis) on 16 vCPUs (Intel Xeon), summing to 17 min.", "Together these used 36 vCPU-hours."]}}